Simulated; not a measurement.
{"formula": "FeNbTe4", "space_group": "Pmn2_1", "property": "electric field gradients and quadrupole couplings", "method": {"name": "r²SCAN+rVV10", "program": "dft", "known_error": "In our tests on 74 crystals, none a known magnet or with a U, 83 quadrupole couplings lay typically 10% from the measured ones, but small ones can be far off, and in four salts with nearly degenerate d orbitals Fe's Mössbauer splittings were mostly 1.6 to 3 times too large."}, "notes": ["The gradients are for atoms at rest. Vzz is the tensor's principal value of largest size. A coupling is the size of eQVzz/h, for the isotope's tabulated quadrupole moment Q (Stone, IAEA, INDC(NDS)-0833, 2021). A site's number counts its element's sites in the structure's order.", "Spin–orbit coupling is left out, which can move the gradients at and beside Te. In our tests it moved some heavy elements' by next to nothing, and Bi's in Bi₂Se₃ by over half.", "The gradients are those of the magnetic state, whose order, uneven filling of the orbitals or slight distortion can give a site a gradient or an asymmetry that the structure's symmetry forbids. Where it makes a site's atoms differ, the largest is given. An NQR line leaves out the hyperfine field of that order, which would split it.", "The remaining notes are on the crystal's structure and ground state.", "r²SCAN+rVV10 can give a metal moments that are too large, or that the real one lacks, and can choose the wrong order."], "caution": "Some of these results are doubtful; see the notes after them.", "structure": {"cell": {"a": 3.668, "b": 12.595, "c": 13.286}, "sites": [["Fe", "2a", 0, 0.0369, 0], ["Fe", "2a", 0, 0.2597, 0.4866], ["Nb", "2a", 0, 0.554, 1.0012], ["Nb", "2a", 0, 0.7749, 0.4917], ["Te", "2a", 0, 0.0687, 0.3964], ["Te", "2a", 0, 0.1675, 0.8472], ["Te", "2a", 0, 0.3495, 0.1071], ["Te", "2a", 0, 0.3874, 0.6446], ["Te", "2a", 0, 0.5709, 0.389], ["Te", "2a", 0, 0.6944, 0.8505], ["Te", "2a", 0, 0.8461, 0.0876], ["Te", "2a", 0, 0.9204, 0.6386]], "relaxed_in": "r²SCAN+rVV10", "starting_structure": "a guess, made by putting other elements into another crystal's structure, and relaxing or resizing it with learned potentials"}, "values": {"sites": {"Fe1": {"Vzz_1e21_V_per_m2": -7.9, "asymmetry": 0.06}, "Fe2": {"Vzz_1e21_V_per_m2": -7.73, "asymmetry": 0.06}, "Nb1": {"Vzz_1e21_V_per_m2": -5.42, "asymmetry": 0.44, "Vzz_axis": "at 32° to its shortest bond (to Te)", "isotope": "93Nb", "quadrupole_coupling_size_MHz": 42.0, "highest_NQR_line_MHz": 6.88}, "Nb2": {"Vzz_1e21_V_per_m2": -5.59, "asymmetry": 0.56, "Vzz_axis": "at 28° to its shortest bond (to Te)", "isotope": "93Nb", "quadrupole_coupling_size_MHz": 43.3, "highest_NQR_line_MHz": 7.03}, "Te1": {"Vzz_1e21_V_per_m2": -11.6, "asymmetry": 0.59}, "Te2": {"Vzz_1e21_V_per_m2": 18.1, "asymmetry": 0.97}, "Te3": {"Vzz_1e21_V_per_m2": 11.5, "asymmetry": 0.33}, "Te4": {"Vzz_1e21_V_per_m2": 18.2, "asymmetry": 0.85}, "Te5": {"Vzz_1e21_V_per_m2": 13.1, "asymmetry": 0.24}, "Te6": {"Vzz_1e21_V_per_m2": -27.4, "asymmetry": 0.02}, "Te7": {"Vzz_1e21_V_per_m2": -8.58, "asymmetry": 0.85}, "Te8": {"Vzz_1e21_V_per_m2": -24.2, "asymmetry": 0.21}}}, "ground_state": {"method": "r²SCAN+rVV10", "program": "dft", "energy_above_hull_meV_per_atom": 29, "magnetic_order": "ferrimagnetic", "kind_of_order_is_decided_in_this_method": false}, "notes_on_the_results": {"notes": ["By Löwdin's projections, Nb1's d orbitals hold 4.35 electrons, and dxy + dx²−y² − (dxz + dyz)/2 − dz² is −0.20, with z along the axis of Vzz; Nb2's d orbitals hold 4.35 electrons, and dxy + dx²−y² − (dxz + dyz)/2 − dz² is −0.21, with z along the axis of Vzz. These counts move charge from anions to cations, so they compare only between sites with like neighbours, and to about 0.03 electron. A positive imbalance makes Vzz more positive, but uneven p orbitals, which aren't counted, often outweigh it.", "At Fe1, Fe2, Te1, Te2, Te3, Te4, Te5, Te6, Te7 and Te8, a coarser mesh of k-points may change the gradient by up to a quarter, or by 0.04 × 10²¹ V/m² where it is small.", "Where the asymmetry is near 1, Vzz's sign and axis say little.", "The remaining notes are on the crystal's structure and ground state.", "The magnetic order is undecided, since the lowest states are too close to rank with confidence."]}, "run_times": {"this_property": ["r²SCAN+rVV10 single point with electric field gradients, 2 runs (24 atoms, spin-polarised): 4.3 min (162 k-points) and 9.4 min (312 k-points) on 16 vCPUs (AMD EPYC).", "r²SCAN+rVV10 single point (24 atoms, 144 k-points, spin-polarised): 6.3 min on 16 vCPUs (AMD EPYC).", "Together these used 5.3 vCPU-hours."]}}